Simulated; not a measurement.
{"series": "The hops that limit the travel of guests between the sites in 3C-SiC, at the charge +4", "what_changes": "the guest", "about": "These values are gathered from the members' own records, and the series may have further members that aren't given here. A pair of members is compared in the methods that have both. The methods disagree on it if two put it in opposite orders, each by more than any stated margin, and it's otherwise too close to tell if one is within that margin. Signs are counted likewise. A percentage is null where the mean size is within the margin. Agreement between methods doesn't show that they're right.", "quantities": [{"quantity": "the migration volume, in Å³", "methods_and_checks": ["Plane-wave PAW DFT, from supercells' stresses, with each method on its own lattice. This kind missed its check against measurements. The main methods missed five measured migration volumes, all small, by 93% of their mean size on average. Only one was in a host with a gap, germanium, where r²SCAN has the right sign but over twice the size. No saddle's anisotropy was checked. A migration volume can depend on the supercell's size, mostly in oxides and Ge. In r²SCAN a larger supercell changed 13 of 77 migration volumes by over 10% and 0.5 Å³, with a median of 19% among those. Ten of them were among the 32 in oxides, and two among the five in Ge."], "members": [{"member": "an interstitial Ge", "note": "The atom that moves most is Si. In its lowest form the added Ge has taken a site of Si, and the atom between the sites is the Si that it ousted.", "r²SCAN": 3.6, "HSE06": 3.4, "PBEsol": 3.3}, {"member": "an interstitial Sn", "note": "The atom that moves most is Si. In its lowest form the added Sn has taken a site of Si, and the atom between the sites is the Si that it ousted.", "r²SCAN": 2.4, "HSE06": 1.8, "PBEsol": 1.9}, {"member": "an interstitial Ta", "note": "The atom that moves most is Si. In its lowest form the added Ta has taken a site of Si, and the atom between the sites is the Si that it ousted.", "r²SCAN": 1.7, "HSE06": 1.3, "PBEsol": 1.4}, {"member": "an interstitial Ti", "r²SCAN": 0.6, "HSE06": 0.5, "PBEsol": 0.5}], "agreement": {"margin": 0.7, "all methods": {"on_each_member's_sign": {"agree": 3, "disagree": 0, "too_close_to_tell": 1}, "on_each_pair's_order": {"agree": 5, "disagree": 0, "too_close_to_tell": 1}}, "HSE06 against r²SCAN": {"on_each_member's_sign": {"agree": 3, "disagree": 0, "too_close_to_tell": 1}, "on_each_pair's_order": {"agree": 5, "disagree": 0, "too_close_to_tell": 1}, "mean_difference": -0.325, "mean_absolute_difference_as_percent_of_the_mean_size": 15.7, "mean_absolute_difference_in_changes_between_members_as_percent_of_their_mean_size": 17.5}, "PBEsol against r²SCAN": {"on_each_member's_sign": {"agree": 3, "disagree": 0, "too_close_to_tell": 1}, "on_each_pair's_order": {"agree": 5, "disagree": 0, "too_close_to_tell": 1}, "mean_difference": -0.3, "mean_absolute_difference_as_percent_of_the_mean_size": 14.5, "mean_absolute_difference_in_changes_between_members_as_percent_of_their_mean_size": 12.4}}}]}